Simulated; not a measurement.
{"formula": "Na2CoSe2", "space_group": "Ibam", "property": "lattice thermal conductivity", "of": {"temperature_K": 300}, "method": {"name": "the phonons' Boltzmann equation with three-phonon, four-phonon and isotope scattering but none by spins, and wave-like tunnelling between branches, on forces from r²SCAN", "program": "The DFT code, phono3py 4.13 and FourPhonon 1.3, with our own scripts for the force constants", "known_error": "In our test of r²SCAN near 300 K on 7 crystals with such strongly damped phonons, it was typically a factor of 1.4 from the measured value, and mostly too low. None of those was a metal or a magnet, or held hydrogen."}, "notes": ["The crystal is taken as perfectly ordered, and any mixing of its elements on one kind of site, as in a solid solution, would usually lower the conductivity, and greatly if their masses differ widely.", "The conductivity is a mean over directions, for the perfect lattice as it is at 0 K, whether or not that survives to this temperature.", "The force constants were fitted to the forces in 128 randomly displaced supercells, with Born charges found by perturbation theory with PBEsol+U, on the crystal as relaxed in that, with a U of 3.32 eV on Co.", "The forces are those of the antiferromagnetic state that was calculated, at 0 K. Heat that the spins carry is left out, and so is their scattering of phonons. That scattering would lower the lattice's part, above all where the spins are disordered. In our test at 300 K, MnF₂, MnO and MnTe, and NiO and Fe₂O₃ with a U, came out at 0.7 to 1.4 times their measured conductivities, but Cr₂O₃ at 3.4 times.", "The strongest bonds set the cubic forces' share, which says little of a loosely held atom.", "The carriers' medians are weighted by the heat that each mode carries, and that of the free path needn't be the product of the other two. These medians follow whichever modes still carry the heat, so more scattering can raise them.", "Branches are counted from the lowest at each wavevector.", "The phonons' mesh has 990 wavevectors, and a listed mode's share of the heat is that of all its equivalent wavevectors together. The modes nearest Γ also stand for the longer waves that the mesh misses, so their shares, and those of the lowest frequencies, depend on the mesh. The four-phonon rates are sampled at random, so the lifetime and share of a mode that is scattered mostly that way can be far off.", "Tunnelling between branches is in the conductivity, and is left out of the shares of the heat and of the medians.", "The heat capacity and the diffusivity too are the vibrations' alone.", "Wavevectors q are in the reciprocal axes of the conventional cell. After ≡ comes the shortest equivalent one.", "The remaining notes are on the crystal's structure and ground state.", "r²SCAN can choose the wrong magnetic order, or give one to a crystal that really has none."], "caution": "Some of these results are doubtful; see the notes after them.", "values": {"conductivity_W_per_m_K": 1.3, "conductivity_by_axis_W_per_m_K": {"a": 1.5, "b": 1.0, "c": 1.4}, "isotopically_pure_conductivity_W_per_m_K": 1.3, "conductivity_in_100_nm_grains_W_per_m_K": 1.0, "conductivity_by_axis_within_one_100_nm_grain_W_per_m_K": {"a": 1.1, "b": 0.68, "c": 1.2}, "frequency_below_which_heat_is_carried_in_100_nm_grains_cm-1": {"50%": 41, "90%": 103}, "percent_of_heat_by_the_lowest_three_branches_in_100_nm_grains": 71, "lattice_thermal_diffusivity_mm2_per_s": 0.76, "isochoric_heat_capacity_MJ_per_m3_K": 1.73, "heat_carriers": {"median_free_path_nm": 17, "median_speed_km_per_s": 1.7, "median_lifetime_ps": 8.5, "percent_of_heat_capacity_that_carries_half_the_heat": 0.75}, "frequency_below_which_heat_is_carried_cm-1": {"50%": 32, "90%": 86}, "percent_of_heat_by_frequency_cm-1": {"0 to 20": 29, "20 to 40": 32, "40 to 60": 17, "60 to 80": 10, "80 to 100": 4, "100 to 120": 1, "120 to 140": 1, "140 to 160": 1, "over 160": 4}, "percent_of_heat_by_branch": {"1": 27, "2": 26, "3": 24, "4": 5, "5": 3, "6": 3, "7 to 30": 11}, "modes_that_carry_the_most_heat": [{"branch": 1, "at": "q = (0, 1/5, 0)", "equivalent_wavevectors": 2, "frequency_cm-1": 10, "speed_km_per_s": 1.7, "lifetime_ps": 200, "percent_of_heat": 3.5}, {"branch": 2, "at": "q = (0, 1/5, 0)", "equivalent_wavevectors": 2, "frequency_cm-1": 10, "speed_km_per_s": 1.8, "lifetime_ps": 180, "percent_of_heat": 3.3}, {"branch": 2, "at": "q = (1/9, 0, 1/11)", "equivalent_wavevectors": 4, "frequency_cm-1": 14, "speed_km_per_s": 1.9, "lifetime_ps": 77, "percent_of_heat": 2.7}, {"branch": 1, "at": "q = (1/9, 0, 0)", "equivalent_wavevectors": 2, "frequency_cm-1": 10, "speed_km_per_s": 1.8, "lifetime_ps": 120, "percent_of_heat": 2.4}, {"branch": 3, "at": "q = (1/9, 1/5, 1/11)", "equivalent_wavevectors": 8, "frequency_cm-1": 34, "speed_km_per_s": 3.3, "lifetime_ps": 12, "percent_of_heat": 2.2}, {"branch": 3, "at": "q = (1/9, 0, 0)", "equivalent_wavevectors": 2, "frequency_cm-1": 19, "speed_km_per_s": 3.3, "lifetime_ps": 34, "percent_of_heat": 2.2}, {"branch": 1, "at": "q = (0, 1/5, 1/11)", "equivalent_wavevectors": 4, "frequency_cm-1": 15, "speed_km_per_s": 2.0, "lifetime_ps": 55, "percent_of_heat": 2.1}, {"branch": 2, "at": "q = (1/9, 0, 0)", "equivalent_wavevectors": 2, "frequency_cm-1": 13, "speed_km_per_s": 2.2, "lifetime_ps": 66, "percent_of_heat": 1.9}], "heat_capacity_weighted_anharmonic_linewidth_percent_of_frequency": 4.4, "cubic_forces_at_classical_thermal_displacements_percent_of_harmonic": 27, "four_phonon_percent_of_heat_carrying_phonons_scattering": 17, "tunnelling_percent_of_conductivity": 10}, "structure": {"cell": {"a": 6.499, "b": 11.786, "c": 5.984}, "sites": [["Na", "8j", 0.1632, 0.3591, 0], ["Co", "4a", 0, 0, 0.25], ["Se", "8j", 0.2097, 0.1127, 0]], "relaxed_in": "r²SCAN", "starting_structure": "a calculated one from the Materials Project"}, "ground_state": {"method": "r²SCAN", "program": "dft", "energy_above_hull_meV_per_atom": 0, "magnetic_order": "antiferromagnetic"}, "notes_on_the_results": {"notes": ["The conductivity would be 21% higher without four-phonon scattering, and 1% lower in the relaxation-time approximation.", "Our own correction for the longest sound waves, which phono3py's mesh samples poorly, gives 13% of the conductivity.", "The grains' walls are taken to scatter every phonon. The conductivity in grains includes 0.14 W/(m K) of tunnelling, which was calculated again with the walls' scattering added to the modes' widths. The values by axis within one grain include tunnelling.", "Tunnelling isn't calculated again for the mean values without four-phonon scattering and with one isotope of each element, but is held at 0.14 W/(m K).", "By the fitted force constants, the lowest optical mode at Γ is 73 cm⁻¹, with 95% of its kinetic energy on Se; and the lowest mode of the waves that double the cell, at the zone-boundary point q = (0, 0, 1) ≡ (0, 1, 0), is 33 cm⁻¹, moving the atoms mostly along c, with 61% of its kinetic energy on Se, 24% on Co and 15% on Na. Under 40 cm⁻¹ the fit can be off by tens of cm⁻¹, and can hide a weak instability. A mode can be low because its atoms are heavy, so these shares needn't show which atom is held most loosely.", "At 300 K its phonons are strongly damped. Heat then also shifts their frequencies, which is left out, and can change the value by a third or more.", "A separate calculation of its harmonic spectrum, by frozen waves, found no imaginary mode at its own wavevectors.", "The remaining notes are on the crystal's structure and ground state.", "Without a U, the gap in r²SCAN of a compound with moments on an open d shell can be several times too narrow."]}, "run_times": {"this_property": ["Drawing of randomly displaced supercells: 1 s on 4 vCPUs (AMD EPYC).", "r²SCAN single point, 132 runs (spin-polarised): from 12 s (30 atoms, 12 k-points) to 77 s (50 atoms, 16 k-points) on 16 vCPUs (AMD EPYC), summing to 61 min.", "PBEsol+U single point, 5 runs (10 atoms, spin-polarised): from 9 s (32 k-points, light settings) to 32 s (200 k-points) on 4 vCPUs (AMD EPYC), summing to 78 s.", "PBEsol+U search for the lowest filling of the orbitals, 2 runs (10 atoms, 16 k-points, spin-polarised, light settings): 8 to 19 s each on 4 vCPUs (AMD EPYC).", "PBEsol+U relaxation (10 atoms, 48 k-points, spin-polarised, 5 steps): 23 s on 4 vCPUs (AMD EPYC).", "PBEsol+U single point with band energies, 2 runs (10 atoms, 200 k-points, spin-polarised): 13 s (bands at 67 k-points) and 20 s (bands at 73 k-points) on 16 vCPUs (AMD EPYC).", "PBEsol+U single point with band energies (10 atoms, 200 k-points, bands at 17 k-points, spin-polarised): 27 s on 4 vCPUs (AMD EPYC).", "PBEsol+U DFPT permittivity and Born charges with their ground state (10 atoms, 72 k-points, further k-points of its own for the field's response, spin-polarised): 48 s on 16 vCPUs (AMD EPYC).", "phono3py and FourPhonon, phonon Boltzmann transport with three-phonon scattering and randomly sampled four-phonon processes, after a fit of force constants to given forces (10 atoms, 990 three-phonon q-points): 4.6 min on 16 vCPUs (AMD EPYC).", "Together these used 18 vCPU-hours."]}}